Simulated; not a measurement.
{"reaction": "Li(acac) → Li + acac", "what": "Loss of acac from (acetylacetonato)lithium as a radical, in the gas", "ligands": {"acac": "acetylacetonato"}, "about": "Each species is calculated as one uncharged molecule in vacuum, in its lowest form found, whatever its form in a real solid, liquid or vapour. Molecules are chosen to fill series, and some have never been made.", "series": ["Loss of acac from M(acac) as a radical, in the gas", "Loss of X from LiX as a radical, in the gas"], "method": {"program": "The DFT code, in Gaussian basis sets, with all electrons and scalar relativity (X2C).", "structures": "Shapes, conformers and spins were searched with the learned potential OrbMol-v2. The lowest few of each spin were then relaxed in PBE0-D3(BJ), which also gave the harmonic vibrations. That used x2c-TZVPPall on C and H, and the energies' basis on other atoms.", "energies": "Single points on those structures, each with a search for lower electronic states, in x2c-TZVPPall (quadruple zeta from K on) with added diffuse functions, and with no counterpoise correction. Open shells are unrestricted, and so is a singlet where that lowers it. Each species has the spin that is lowest in ωB97M-V, which is the main method. ωB97M(2) is a double hybrid.", "CCSD(T)": "On restricted Hartree–Fock orbitals, in x2c-TZVPPall, plus MP2's change on going to x2c-QZVPPall with added diffuse functions. Hf to Hg instead have cc-pwCVTZ-PP and cc-pwCVQZ-PP, with core potentials. The valence is correlated, with any shells just under it, and the rest is frozen. It isn't extrapolated to a complete basis.", "thermal_terms": "An ideal gas at 1 bar, of rigid rotors with PBE0-D3(BJ)'s unscaled harmonic vibrations. The entropy of modes under about 100 cm⁻¹ is damped by Grimme's formula. Only one conformer counts, so entropies and free energies of floppy molecules are rough. All the methods share these terms, and the spin–orbit shift.", "charges_and_bond_orders": "Intrinsic charges and spin populations come from the DFT code's own form of intrinsic atomic orbitals, and bond orders are Wiberg–Mayer indices in similar orbitals.", "spin_orbit_coupling": "Only degenerate radicals' first-order lowering is counted, from their PBE0 orbitals, or for a free atom from the DFT code's built-in PBE atom."}, "check_against_measurements": "This reaction counts as unchecked, as the check had too few cases like it. On 36 measured main-group bond enthalpies (nearly all to H, halogens or alkyls, and none of them to Ga or In), ωB97M-V is off by a mean of 10 kJ/mol (3.1%), and passes the marks that were set beforehand.", "check_of_the_search": "Of 139 random reactions that were searched again, with 2.5 times the effort and other random starts, 0 of 263 species and 2 of 32 saddles came out over 4 kJ/mol lower. The largest fall in a barrier was 41 kJ/mol (13%). The reaction enthalpies moved by a mean of 0.1 kJ/mol (0.04%). That leaves out 1 whose repeat hadn't ended.", "products_less_reactants": {"enthalpy_at_298_K_kJ_per_mol": {"ωB97M-V": 485.2, "PBE0-D3(BJ)": 467.8, "r²SCAN-D4": 470.2, "ωB97M(2)": 477.9, "CCSD(T)": 481.1}, "agreement": "The 5 values agree on its sign. They span 17 kJ/mol, or 4% of ωB97M-V's.", "its_parts_kJ_per_mol": {"ωB97M-V electronic energy": 493.2, "spin–orbit shift": 0.0, "PBE0-D3(BJ) zero-point energy": -12.9, "heating to 298 K": 5.0}, "PBE0-D3(BJ)_entropy_at_298_K_J_per_mol_K": 143, "ωB97M-V_Gibbs_energy_at_1_bar_kJ_per_mol": {"298 K": 443, "500 K": 414, "700 K": 385}, "D3(BJ)_dispersion's_part_of_PBE0's_value_kJ_per_mol": 3.0}, "the_broken_bond_in_PBE0-D3(BJ)": {"ligand": "acac", "binds": "by 2 of its 2 possible donor atoms", "distances_Å": {"Li–O": [1.772, 1.772]}, "sum_of_those_bonds'_orders": 0.26, "ligand's_intrinsic_charge_e": -0.88, "ligand's_Bader_charge_e": -0.91, "electronic_energy_to_part_the_unrelaxed_fragments_kJ_per_mol": 526, "their_relaxation_afterwards_kJ_per_mol": {"the rest": 0, "the ligand": -52}}, "ceilings_on_the_rate": {"method": "A rough ceiling, as no path was searched: the equilibrium constant, times the rate at which the two products would rejoin if every collision of hard spheres 5 Å across did so, and at most kT/h. A barrier to rejoining, a change of spin or the need to line up makes the real rate lower, perhaps by powers of ten. It's the forward rate alone, in the high-pressure limit, so a small molecule at a reactor's pressure can be far slower, and a surface far faster. The rates aren't checked against measurements, and an error of 10 kJ/mol changes one 8-fold at 300 °C. The methods share their entropies, whose error can be tenfold too, and isn't in the spread.", "200 °C": {"log10_of_the_rate_per_s": {"ωB97M-V": -35.9, "PBE0-D3(BJ)": -34.0, "r²SCAN-D4": -34.3, "ωB97M(2)": -35.1, "CCSD(T)": -35.5}, "spread_across_methods_in_powers_of_ten": 1.9, "in_ωB97M-V": {"set_by": "the products' parting", "ΔH_kJ_per_mol": 486, "log10_of_the_prefactor_of_exp(−ΔH/RT)_per_s": 17.7}}, "300 °C": {"log10_of_the_rate_per_s": {"ωB97M-V": -26.6, "PBE0-D3(BJ)": -25.0, "r²SCAN-D4": -25.3, "ωB97M(2)": -26.0, "CCSD(T)": -26.3}, "spread_across_methods_in_powers_of_ten": 1.6, "in_ωB97M-V": {"set_by": "the products' parting", "ΔH_kJ_per_mol": 487, "log10_of_the_prefactor_of_exp(−ΔH/RT)_per_s": 17.7}}, "400 °C": {"log10_of_the_rate_per_s": {"ωB97M-V": -20.1, "PBE0-D3(BJ)": -18.7, "r²SCAN-D4": -18.9, "ωB97M(2)": -19.5, "CCSD(T)": -19.8}, "spread_across_methods_in_powers_of_ten": 1.4, "in_ωB97M-V": {"set_by": "the products' parting", "ΔH_kJ_per_mol": 487, "log10_of_the_prefactor_of_exp(−ΔH/RT)_per_s": 17.7}}}, "species": [{"species": "Li(acac)", "name": "(acetylacetonato)lithium", "formula": "C5H7LiO2", "spin": "singlet", "starts_relaxed": {"by the learned potential": 24, "by DFT, until clearly higher": 1}, "in_PBE0-D3(BJ)": {"bonds_to_the_centre": [{"ligand": "acac", "count": 1, "binds": "by 2 of its 2 possible donor atoms", "distances_Å": {"Li–O": [1.772, 1.772]}, "sum_of_those_bonds'_orders": 0.26, "ligand's_intrinsic_charge_e": -0.88}], "angles_degrees": {"O–Li–O": [107]}, "centre's_charge_e": {"intrinsic": 0.88, "Bader": 0.91}, "dipole_moment_D": 1.26, "highest_filled_level_eV": -6.15, "orbital_gap_eV": 5.49, "zero_point_energy_kJ_per_mol": 298.6, "entropy_at_298_K_J_per_mol_K": 370, "strongest_harmonic_infrared_bands_[cm⁻¹,km/mol]": [[208, 84], [1454, 252], [1523, 488], [1562, 383], [1657, 444]], "atoms_Å": "Li 0.000 0.000 0.000; C 2.409 1.181 2.989; C 1.222 1.019 2.081; O 1.367 0.234 1.103; C 0.051 1.739 2.376; C -1.141 1.699 1.633; C -2.301 2.536 2.097; O -1.330 1.010 0.592; H 2.226 1.874 3.809; H 3.261 1.531 2.403; H 2.681 0.204 3.395; H 0.070 2.377 3.249; H -3.156 1.884 2.287; H -2.078 3.111 2.994; H -2.592 3.216 1.294"}}, {"species": "Li", "name": "lithium atom", "formula": "Li", "spin": "doublet", "⟨S²⟩_in_ωB97M-V": 0.75, "in_PBE0-D3(BJ)": {"centre's_intrinsic_spin_population": 1.0, "dipole_moment_D": 0.0, "highest_filled_level_eV": -3.81, "orbital_gap_eV": 3.04, "zero_point_energy_kJ_per_mol": 0.0, "entropy_at_298_K_J_per_mol_K": 139, "atoms_Å": "Li 0.000 0.000 0.000"}}, {"species": "acac", "name": "the neutral radical of the acetylacetonato ligand", "formula": "C5H7O2", "smiles": "CC(=O)C=C(C)[O]", "spin": "doublet", "⟨S²⟩_in_ωB97M-V": 0.77}], "run_times": ["search over shapes, conformers and spins, with the learned potential OrbMol-v2, 2 runs (14 to 15 atoms): 49 to 60 s each on 4 vCPUs (AMD EPYC).", "PBE0-D3(BJ) relaxations and vibrations, in the DFT code (15 atoms): 102 s on 8 vCPUs (Intel Xeon).", "single points in four functionals, with PBE0's charges and bond orders, in the DFT code (15 atoms): 78 s on 8 vCPUs (AMD EPYC).", "PBE0-D3(BJ) relaxations and vibrations, in the DFT code, 2 runs (1 to 14 atoms): 8 to 62 s each on 4 vCPUs (AMD EPYC).", "single points in four functionals, with PBE0's charges and bond orders, in the DFT code, 2 runs (1 to 14 atoms): 13 to 60 s each on 4 vCPUs (AMD EPYC).", "CCSD(T) in a triple-zeta basis, and MP2 in a quadruple-zeta one, in the DFT code, 2 runs (14 to 15 atoms): 177 to 330 s each on 16 vCPUs (AMD EPYC, Intel Xeon).", "CCSD(T) in a triple-zeta basis, and MP2 in a quadruple-zeta one, in the DFT code (1 atoms): 5 s on 4 vCPUs (AMD EPYC).", "PBE0-D3(BJ) single points of the two unrelaxed fragments, in the DFT code (14 atoms): 17 s on 4 vCPUs (AMD EPYC)."]}